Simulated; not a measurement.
{"formula": "BaAl2Sb2O7", "space_group": "R32", "property": "point defect", "of": {"defect": "Sb on Al's site"}, "method": {"name": "HSE06 supercell at one k-point, with the atoms held where r²SCAN left them after a search in PBEsol, and corrected for its size", "program": "VASP 6.6.1, with our DFT code for the band gap and the permittivities, and pydefect 0.10.1 for the correction", "known_error": "This sort of defect wasn't checked systematically, but donors' levels deeper than 0.1 eV were 0.3 eV from measured ones on average, and anion vacancies' 0.5 eV."}, "notes": ["Charges from +2 to 0 were calculated, in a supercell of 48 atoms whose images lie 10.2 Å apart. There, at one mean-value k-point, away from Γ, VASP relaxed eleven defect structures with PBEsol, and then, with r²SCAN, the best at each charge that the defect held. A relaxation stops, often at its first step in the second functional, once it is predicted to gain under 4 meV more in the first or 8 meV in the second, and that gain is counted. One that runs out of steps may have up to 50 meV left. The size correction (after Kumagai and Oba) uses a static permittivity of 6.3 to 9.1 by axis.", "VASP then ran HSE06 on three of the defect's structures and on the perfect cell, with the atoms held. Those are the states that were stable in r²SCAN or might become so, and the hybrid hasn't tested any other charge. The valence-band top is the perfect cell's highest level, moved by r²SCAN's step from its k-point to the true top, and the gap of 4.4 eV is HSE06's by our DFT code. These values leave out spin–orbit coupling, which hardly changes the ground state's gap.", "Only the nearest neighbours are listed, so longer bonds may be left out.", "The remaining notes are on the crystal's structure and ground state.", "The gap in r²SCAN is typically 20 to 30% too narrow, by our tests."], "caution": "Some of these results are doubtful; see the notes after them.", "structure": {"cell": {"a": 5.461, "c": 24.014}, "sites": [["Ba", "3a", 0, 0, 0], ["Al", "6c", 0, 0, 0.4286], ["Sb", "6c", 0, 0, 0.2205], ["O", "3b", 0, 0, 0.5], ["O", "18f", -0.0001, 0.5899, 0.0691]], "relaxed_in": "r²SCAN", "starting_structure": "a calculated one from the Materials Project"}, "values": {"host_band_gap_eV": 4.44, "stable_charges": [2, 1, 0], "further_charges_may_be_stable": true, "transition_levels": [{"charges": "+2/+1", "above_valence_band_eV": 1.27, "below_conduction_band_eV": 3.17}, {"charges": "+1/0", "above_valence_band_eV": 1.57, "below_conduction_band_eV": 2.88}]}, "ground_state": {"method": "r²SCAN", "program": "our DFT code", "energy_above_hull_meV_per_atom": 2, "magnetic_order": "none"}, "notes_on_the_results": {"notes": ["As the Fermi level rises through the gap, the defect's charge goes from +2 to +1, then 0. (+2/+1) lies 1.27 eV above the valence-band top and 3.17 eV below the conduction-band bottom. (+1/0) lies 1.57 eV above the valence-band top and 2.88 eV below the conduction-band bottom. No negative state was found to be stable in the gap.", "Counting from the valence-band top, the study from r²SCAN's energies, in the same gap, has (+2/+1) at 1.08 eV; (+1/0) at 1.50 eV.", "At a charge of +2, it has 4 O at 1.84 to 1.88 Å, where Al had 4 O at 1.72 to 1.77 Å. At a charge of +1, with one unpaired electron and 88% of the atoms' spin on one Sb and three O, it has 4 O at 1.92 to 1.99 Å, where Al had 4 O at 1.72 to 1.77 Å, and lies 0.5 Å off the site. At a charge of 0, it has 4 O at 1.97 to 2.12 Å, where Al had 4 O at 1.72 to 1.77 Å, and lies 0.6 Å off the site.", "No run was made at a negative charge, since the search stops where PBEsol shows no level of the defect's own for more electrons, so such a state isn't ruled out.", "HSE06 often makes so wide a gap too narrow, by a few tenths of an eV or, in the widest, by over 2 eV, so levels may lie further from one edge or both than is given, and one just inside the true gap may be missed."]}, "run_times": {"this_property": ["Our DFT code, r²SCAN single point (12 atoms, 49 k-points): 8 s on 4 vCPUs (AMD EPYC).", "Our DFT code, HSE06 single point with band energies (12 atoms, 36 k-points, bands at 2 k-points): 34 s on 16 vCPUs (AMD EPYC).", "Our DFT code, r²SCAN single point with band energies (12 atoms, 108 k-points, bands at 4 k-points): 12 s on 4 vCPUs (AMD EPYC).", "Our DFT code, r²SCAN DFPT Γ-point phonons, permittivity and Born charges with their ground state (12 atoms, 49 k-points, further k-points of its own for the field's response): 14 s on 16 vCPUs (AMD EPYC).", "pydefect, finite-size charge corrections, 10 runs: 2 to 3 s each on 4 vCPUs, summing to 24 s.", "Its runs, timed or not, include those on the perfect crystal, and the semilocal search for the defect's structures."]}}